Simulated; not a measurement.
{"formula": "CoNiAl2", "space_group": "P4/mmm", "property": "relaxed structure and formation energy", "method": {"name": "r²SCAN", "program": "dft", "known_error": "On magnetic metals in our tests, it missed measured formation enthalpies by 0.08 eV per atom and volumes by 2% on average. Its competing phases and elements may have used one too. Put on one zero, their energies agreed within 0.13 meV per atom in nine of ten, but about one magnetic run in fifty ended in another state."}, "notes": ["A learned potential took the relaxation's first steps, and DFT finished it. No distortion of lower symmetry was looked for, except any that an order of spins or orbitals brings, so the crystal may be unstable against one.", "The hull is built from a list of measured and predicted phases of these elements, in the same method. Most of those were relaxed by a learned potential and then loosely by DFT, which in a few left the potential's cell as it was.", "In our tests the cohesive energies of 22 transition metals missed by 0.4 eV per atom on average, and a compound carries its elements' errors in proportion.", "The states at the Fermi level are averaged over about 0.1 eV.", "The formation energy is relative to ferromagnetic fcc Co (lower in r²SCAN than its usual form), ferromagnetic fcc Ni and fcc Al.", "The relaxed crystal is itself among the listed phases, one from the Materials Project.", "r²SCAN puts the magnetic metals Cr, Fe and Co too low in energy beside many of their compounds, so one that has been made can seem unstable, most of all where that element is among its competing phases. In our tests, the formation energies of CoSb, Co₂P, Zr₂Co, HfCo₂, FeGe, FeSi and Cr₃Si lay about 0.1 to 0.2 eV per atom above measured ones, but those of Pt's alloys with Cr or Fe (CrPt₃, FePt, FePt₃ and Fe₃Pt) lay about as far below.", "r²SCAN can give a metal moments that are too large, or that the real one lacks, and can choose the wrong order."], "structure": {"cell": {"a": 2.869, "c": 5.641}, "sites": [["Co", "1a", 0, 0, 0], ["Ni", "1b", 0, 0, 0.5], ["Al", "2h", 0.5, 0.5, 0.2446]], "relaxed_in": "r²SCAN", "before_relaxation": {"source": "a calculated one from the Materials Project", "space_group": "P4/mmm", "cell": {"a": 2.864, "c": 5.647}, "sites": [["Co", "1a", 0, 0, 0], ["Ni", "1b", 0, 0, 0.5], ["Al", "2h", 0.5, 0.5, 0.2444]]}}, "values": {"formation_energy_eV_per_atom": -0.608, "energy_above_hull_meV_per_atom": 0, "cohesive_energy_eV_per_atom": 4.75, "band_gap_eV": 0.0, "states_at_fermi_level_per_eV_per_atom": 0.33, "unenhanced_sommerfeld_coefficient_mJ_per_K2_per_mol_of_atoms": 0.78, "density_g_per_cm3": 6.14, "volume_Å3_per_atom": 11.6, "magnetic_order": "ferromagnetic", "kind_of_order_is_decided_in_this_method": true, "net_moment_μB_per_formula_unit": 0.71, "dimensions_of_bonding": 3, "is_polar": false, "nearest_neighbours_Å": {"Co–Al": 2.45, "Ni–Al": 2.49}, "neighbours": {"Co": "8 Al at 2.45 Å, 2 Ni at 2.82 Å and 4 Co at 2.87 Å", "Ni": "8 Al at 2.49 Å, 2 Co at 2.82 Å and 4 Ni at 2.87 Å", "Al": "4 Co at 2.45 Å, 4 Ni at 2.49 Å and 6 Al (1 at 2.76, 4 at 2.87 and 1 at 2.88 Å)"}, "lowest_mixture_of_other_formulas": [{"formula": "Co5NiAl6", "space_group": "Cmmm", "share_of_atoms": 0.6, "formation_energy_eV_per_atom": -0.562, "structure_is_from": "Alexandria"}, {"formula": "NiAl", "space_group": "Pm-3m", "share_of_atoms": 0.4, "formation_energy_eV_per_atom": -0.676, "structure_is_from": "the Materials Project"}], "energy_above_that_mixture_meV_per_atom": -1}, "notes_on_the_results": {"notes": ["Another structure of this formula, one built by analogy with a form of FeCoAl₂, in space group Fm-3m, lies 5 meV per atom below the crystal, which counts as a tie, and has nearly the same volume."]}, "run_times": {"relaxation_and_ground_state": ["The learned potential PET-OMat, first guess at the structure, which DFT may not use (4 atoms): 13 s on 4 vCPUs (AMD EPYC).", "r²SCAN single point, 8 runs: from 5 s (4 atoms, 968 k-points, spin-polarised, light settings) to 35 s (8 atoms, 2,304 k-points, spin-polarised) on 4 vCPUs, summing to 94 s.", "r²SCAN single point, 3 runs (16 atoms, spin-polarised): from 8 s (256 k-points, light settings) to 20 s (1,152 k-points) on 16 vCPUs (AMD EPYC), summing to 37 s.", "r²SCAN relaxation, 3 runs (spin-polarised): from 19 s (8 atoms, 400 k-points, 5 steps) to 65 s (4 atoms, 4,608 k-points, 4 steps) on 4 vCPUs, summing to 1.8 min.", "r²SCAN relaxation, 2 runs (spin-polarised): 16 s (16 atoms, 200 k-points, 5 steps) and 17 s (4 atoms, 4,536 k-points, 4 steps) on 16 vCPUs (AMD EPYC).", "r²SCAN relaxation (16 atoms, 1,152 k-points, spin-polarised, 4 steps): 5 s on one H100 GPU.", "r²SCAN single point, 4 runs (8 atoms, spin-polarised, light settings): from 11 s (490 k-points) to 43 s (512 k-points) on 4 vCPUs, summing to 1.7 min.", "r²SCAN single point (16 atoms, 256 k-points, spin-polarised, light settings): 8 s on 16 vCPUs (AMD EPYC).", "r²SCAN single point with band energies (4 atoms, 4,608 k-points, bands at 369 k-points, spin-polarised): 14 s on 4 vCPUs (AMD EPYC 9R45).", "Together these used 43 vCPU-minutes and 5 s of an H100."]}}